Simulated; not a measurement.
{"formula": "Na4Ag2SbP", "space_group": "Amm2", "property": "electric field gradients and quadrupole couplings", "method": {"name": "r²SCAN", "program": "dft", "known_error": "In our tests on 74 crystals, 83 quadrupole couplings of various elements lay typically 10% from the measured ones, and within 25% four times in five, though small ones can be far off."}, "notes": ["The gradients are for atoms at rest. Vzz is the tensor's principal value of largest size. A coupling is the size of eQVzz/h, for the isotope's tabulated quadrupole moment Q (Stone, IAEA, INDC(NDS)-0833, 2021). A site's number counts its element's sites in the structure's order.", "Spin–orbit coupling is left out, which can move the gradients at and beside Sb. In our tests it moved some heavy elements' by next to nothing, and Bi's in Bi₂Se₃ by over half."], "caution": "Some of these results are doubtful; see the notes after them.", "structure": {"cell": {"a": 5.639, "b": 8.956, "c": 7.564}, "sites": [["Na", "4d", 0, 0.1712, 0], ["Na", "4e", 0.5, 0.1816, 0.287], ["Ag", "4c", 0.2517, 0, 0.6717], ["Sb", "2a", 0, 0, 0.3681], ["P", "2b", 0.5, 0, 0.9361]], "relaxed_in": "r²SCAN", "starting_structure": "a calculated one from the Open Quantum Materials Database"}, "values": {"sites": {"Na1": {"Vzz_1e21_V_per_m2": -0.53, "asymmetry": 0.22, "isotope": "23Na", "quadrupole_coupling_size_MHz": 1.34, "highest_NQR_line_MHz": 0.674}, "Na2": {"Vzz_1e21_V_per_m2": -0.66, "asymmetry": 0.64, "isotope": "23Na", "quadrupole_coupling_size_MHz": 1.65, "highest_NQR_line_MHz": 0.88}, "Ag": {"Vzz_1e21_V_per_m2": -19.6, "asymmetry": 0.34}, "Sb": {"Vzz_1e21_V_per_m2": 7.77, "asymmetry": 0.89, "Vzz_axis": "along c", "isotope": "121Sb", "quadrupole_coupling_size_MHz": 102, "highest_NQR_line_MHz": 27.5}, "P": {"Vzz_1e21_V_per_m2": -2.09, "asymmetry": 0.07}}}, "ground_state": {"method": "r²SCAN", "program": "dft", "energy_above_hull_meV_per_atom": 11, "magnetic_order": "none"}, "notes_on_the_results": {"notes": ["By Löwdin's projections, Sb's p orbital along the axis of Vzz holds 1.42 electrons, and the two across it 1.56 each on average. These counts move charge from anions to cations, so they compare only between sites with like neighbours, and to about 0.03 electron. In our tests an imbalance of under 0.2 electron followed the gradient poorly.", "Where the asymmetry is near 1, Vzz's sign and axis say little.", "The remaining notes are on the crystal's structure and ground state.", "Without spin–orbit coupling, a narrow gap in r²SCAN of a compound of Sb, Te, Hg or Tl can be too wide as well as too narrow."]}, "run_times": {"this_property": ["r²SCAN single point with electric field gradients (8 atoms, 200 k-points): 30 s on 4 vCPUs (Intel Xeon).", "r²SCAN single point (8 atoms, 200 k-points): 35 s on 4 vCPUs (Intel Xeon).", "Together these used 4.3 vCPU-minutes."]}}